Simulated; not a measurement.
{"formula": "HgCd2F6", "space_group": "P4_2/mnm", "property": "effective masses", "method": {"name": "r²SCAN without spin–orbit coupling or phonons, as the bare bands' conductivity masses, averaged over each edge's carriers at 300 K", "program": "The DFT code and BoltzTraP2 26.3.1", "known_error": "We have no test on bands as narrow as its holes', whose masses depend strongly on the functional, and whose real carriers often hop as small polarons, while in our tests the electrons' masses of 12 semiconductors were 8% off HSE06's."}, "notes": ["A carrier's mass is the harmonic mean over directions.", "The distance to the next band is the least at one k-point, among the states within 0.1 eV of the edge.", "Spin–orbit coupling on its heavy atoms can change the masses markedly.", "The remaining notes are on the crystal's structure and ground state.", "The gap of a halide in r²SCAN is typically 25 to 35% too narrow, by our tests.", "With spin–orbit coupling a gap in r²SCAN is usually too narrow, so it needn't be nearer the real one than the gap without."], "values": {"electron_mass_mₑ": 0.45, "electron_masses_by_direction_mₑ": {"in the ab plane": 0.46, "along c": 0.42}, "electron_density_of_states_mass_mₑ": 0.45, "effective_density_of_conduction_states_at_300_K_per_cm3": 7.5e+18, "conduction_bottom_at": "Γ", "distance_to_the_next_conduction_band_eV": 1.4, "hole_mass_mₑ": 3.6, "hole_masses_by_direction_mₑ": {"in the ab plane": 2.5, "along c": 21}, "hole_density_of_states_mass_mₑ": 14, "effective_density_of_valence_states_at_300_K_per_cm3": 1.4e+21, "valence_top_at": "Γ", "distance_to_the_next_valence_band_eV": 0.0}, "structure": {"cell": {"a": 5.136, "c": 10.729}, "sites": [["Hg", "2a", 0, 0, 0], ["Cd", "4e", 0, 0, 0.3332], ["F", "4f", 0.3122, 0.3122, 0], ["F", "8j", 0.3045, 0.3045, 0.3282]], "relaxed_in": "r²SCAN", "starting_structure": "a calculated one from the Alexandria database"}, "ground_state": {"method": "r²SCAN", "program": "dft", "energy_above_hull_meV_per_atom": 51, "magnetic_order": "none"}, "run_times": {"this_property": ["r²SCAN single point with band energies (18 atoms, 75 k-points, bands at 30 k-points): 21 s on 4 vCPUs (Intel Xeon).", "r²SCAN single point with band energies, 5 runs (18 atoms, 75 k-points): from 8 s (bands at 248 k-points) to 36 s (bands at 320 k-points) on 16 vCPUs, summing to 90 s.", "BoltzTraP2, band interpolation and Boltzmann transport (18 atoms, 5 bands, 653 irreducible k-points): 12 s on 4 vCPUs (Intel Xeon).", "Together these used 26 vCPU-minutes."]}}